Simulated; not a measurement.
{"formula": "C14H32N2O8P2", "space_group": "P-1", "property": "band gap under pressure", "method": {"name": "r²SCAN+rVV10, from cells of slightly less and more volume with the shape and atoms relaxed, at 0 K", "program": "dft", "known_error": "In our tests of r²SCAN on nine mostly stiff crystals without moments, the gap's dE/d ln V was on average 1.0 eV from the measured one and its dE/dP 7 meV per GPa, though a soft crystal's error per GPa can be many times that."}, "notes": ["Its molecules, chains or layers are only weakly bound to one another, so the modulus, and any slope per GPa, is rough.", "The remaining notes are on the crystal's structure and ground state.", "In a crystal of molecules, the gap in r²SCAN+rVV10 was typically 35 to 45% narrower than by G₀W₀ in our tests."], "values": {"gap_slope_with_pressure_meV_per_GPa": -95.5, "gap_slope_with_log_volume_eV": 1.09, "least_direct_gap_slope_with_log_volume_eV": 1.1, "hydrostatic_bulk_modulus_GPa": 11.4}, "structure": {"cell": {"a": 8.284, "b": 8.538, "c": 8.462, "alpha": 106.85, "beta": 114.37, "gamma": 96.17}, "sites": [["C", "2i", -0.0039, 0.3701, 0.2459], ["C", "2i", 0.0421, 0.5495, 0.2586], ["C", "2i", 0.0967, 0.1878, 0.409], ["C", "2i", 0.2474, 0.1842, 0.5837], ["C", "2i", 0.2638, 0.7604, 0.2778], ["C", "2i", 0.4381, 0.795, 0.2644], ["C", "2i", 0.4974, 0.7473, 0.7647], ["H", "2i", -0.0058, 0.2814, 0.1213], ["H", "2i", 0.0371, 0.8465, 0.5953], ["H", "2i", 0.0722, 0.4326, 0.8552], ["H", "2i", 0.0618, 0.636, 0.3931], ["H", "2i", 0.095, 0.0968, 0.2857], ["H", "2i", 0.1404, 0.6614, 0.7634], ["H", "2i", 0.1571, 0.7958, 0.1747], ["H", "2i", 0.2149, 0.0622, 0.5978], ["H", "2i", 0.2043, 0.2245, 0.965], ["H", "2i", 0.2597, 0.2853, 0.707], ["H", "2i", 0.2866, 0.8366, 0.4177], ["H", "2i", 0.3336, 0.0285, 0.9263], ["H", "2i", 0.3669, 0.5059, 0.5791], ["H", "2i", 0.4002, 0.4619, 0.2777], ["H", "2i", 0.4268, 0.6991, 0.1379], ["H", "2i", 0.4632, 0.9199, 0.2546], ["P", "2i", 0.2714, 0.1102, 0.0536], ["O", "2i", 0.1299, 0.3542, 0.4083], ["O", "2i", 0.2056, 0.585, 0.2431], ["O", "2i", 0.3661, 0.8101, 0.7154], ["O", "2i", 0.4141, 0.208, 0.5741], ["N", "2i", 0.487, 0.5837, 0.6902]], "relaxed_in": "r²SCAN+rVV10", "starting_structure": "a measured one from the Crystallography Open Database"}, "ground_state": {"method": "r²SCAN+rVV10", "program": "dft", "energy_above_hull_meV_per_atom": 304, "band_gap_eV": 4.58, "magnetic_order": "none"}, "notes_on_the_results": {"notes": ["With 2% less and more volume (steps of 0.02 in ln V), and the shape and atoms relaxed, the pressure changes by +0.25 and −0.21 GPa, which is a bulk modulus of 11.4 GPa. Each 1% of volume changes a by 0.26%, b by 0.23% and c by 0.53%, and the angles too.", "The r²SCAN+rVV10 gap changes by −23 meV when squeezed and by +21 meV when stretched, so dE/d ln V is 1.09 eV and dE/dP is −95.5 meV per GPa.", "The least direct gap changes by −23 meV when squeezed and by +21 meV when stretched, so its dE/d ln V is 1.10 eV and its dE/dP is −97.1 meV per GPa.", "The remaining notes are on the crystal's structure and ground state.", "Its volume ends 6% smaller than in the measured structure from which it began. The calculation leaves out thermal and zero-point expansion."]}, "run_times": {"this_property": ["r²SCAN+rVV10 relaxation in a fixed cell, 11 runs (58 atoms, 96 k-points): from 30 s (5 steps) to 3.1 min (9 steps) on 16 vCPUs, summing to 14 min.", "r²SCAN+rVV10 single point with band energies, 3 runs (58 atoms, 3×3×3 k-mesh, bands at 55 k-points): 21 to 29 s each on 16 vCPUs (Intel Xeon), summing to 72 s.", "Together these used 4.1 vCPU-hours."]}}